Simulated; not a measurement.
{"series": "Capture at the (+2/+1) level of C_Al in α-Al₂O₃, alone and with a neighbouring defect", "what_changes": "the neighbour", "about": "These values are gathered from the members' own records, and the series may have further members that aren't given here. A pair of members is compared in the methods that have both. The methods disagree on it if two put it in opposite orders, each by more than any stated margin, and it's otherwise too close to tell if one is within that margin. Signs are counted likewise. A percentage is null where the mean size is within the margin. Agreement between methods doesn't show that they're right.", "quantities": [{"quantity": "the level above the valence band, in eV", "methods_and_checks": ["DFT, in supercells of 120 to 224 sites, with the screened hybrid HSE06, r²SCAN with 1/ε∞ of exact exchange (DD-r²SCAN), the middle-range hybrid HISS and plain r²SCAN. Each has its own band edges and its own curves, along the line between the two charges' minima. A small v is a vacancy. HSE06's levels passed their lab check, missing 55 measured ones, mostly in Si, Ge and GaN, by 0.13 eV on average (10% of the gap), while HISS's and r²SCAN's failed it. HSE06's differences within a host missed by 0.14 eV, nearly their own mean size, its only three in oxides were about 0.4 eV too shallow, and no gate oxide or silicon nitride was checked."], "members": [{"member": "C_Al", "HSE06": 0.62, "DD-r²SCAN": 1.69, "r²SCAN": 0.02}, {"member": "C_Al–v_Al", "note": "Its own record has further notes. In C_Al–v_Al(+2), C has left its site. In C_Al–v_Al(+1), C has left its site.", "HSE06": 0.77, "DD-r²SCAN": 1.77, "HISS": 1.22}, {"member": "C_Al–v_O", "note": "+2 is never the stable charge. Its own record has further notes.", "HSE06": 2.72, "DD-r²SCAN": 3.83, "HISS": 3.42, "r²SCAN": 1.79}, {"member": "C_Al–C_O", "note": "+2 is never the stable charge. +1 is never the stable charge. Its own record has further notes. In C_Al–C_O(+2), C has left its site.", "HSE06": 2.73, "DD-r²SCAN": 3.89, "HISS": 3.4, "r²SCAN": 1.97}, {"member": "C_Al–N_O", "note": "+2 is never the stable charge. +1 is never the stable charge. Its own record has further notes.", "HSE06": 1.67, "DD-r²SCAN": 2.47, "HISS": 2.24}, {"member": "C_Al–O_i", "HSE06": 1.58, "DD-r²SCAN": 2.68, "HISS": 2.14, "r²SCAN": 0.87}, {"member": "C_Al–F_O", "note": "Its own record has further notes. In C_Al–F_O(+1), C has left its site.", "HSE06": 4.39, "DD-r²SCAN": 5.37, "HISS": 5.01, "r²SCAN": 3.46}, {"member": "C_Al–Mg_Al", "note": "Its own record has further notes. It's outside the gap in r²SCAN.", "HSE06": 0.59, "DD-r²SCAN": 1.65, "r²SCAN": -0.02}, {"member": "C_Al–Si_Al", "note": "Its own record has further notes. In C_Al–Si_Al(+1), C has left its site.", "HSE06": 4.39, "DD-r²SCAN": 5.37, "HISS": 5.01, "r²SCAN": 3.47}, {"member": "C_Al–Zn_Al", "note": "Its own record has further notes. It's outside the gap in r²SCAN.", "DD-r²SCAN": 1.64, "r²SCAN": -0.03}, {"member": "C_Al–Ga_Al", "note": "Its own record has further notes.", "HSE06": 0.67, "DD-r²SCAN": 1.73, "HISS": 1.18, "r²SCAN": 0.05}, {"member": "C_Al–Ge_Al", "note": "Its own record has further notes. In C_Al–Ge_Al(+1), C has left its site.", "HSE06": 4.42, "DD-r²SCAN": 5.4, "HISS": 5.03, "r²SCAN": 3.5}, {"member": "C_Al–Y_Al", "DD-r²SCAN": 1.81, "HISS": 1.26}, {"member": "C_Al–Zr_Al", "note": "+1 is never the stable charge.", "HSE06": 4.35, "DD-r²SCAN": 5.3, "HISS": 4.95, "r²SCAN": 3.39}, {"member": "C_Al–La_Al", "DD-r²SCAN": 2.06, "HISS": 1.54, "r²SCAN": 0.54}, {"member": "C_Al–Hf_Al", "note": "+1 is never the stable charge.", "HSE06": 4.36, "DD-r²SCAN": 5.31, "HISS": 4.96, "r²SCAN": 3.41}]}, {"quantity": "the mean of the two charges' relaxation energies, in eV", "methods_and_checks": ["DFT, in supercells of 120 to 224 sites, with the screened hybrid HSE06, r²SCAN with 1/ε∞ of exact exchange (DD-r²SCAN), the middle-range hybrid HISS and plain r²SCAN. Each has its own band edges and its own curves, along the line between the two charges' minima. A small v is a vacancy. These missed their lab check: 20 in HSE06, mostly in GaN, were too large by 0.17 eV on average (53% of their mean), as an offset and not a factor, though changes within a host were good to 28%."], "members": [{"member": "C_Al", "note": "HSE06's and r²SCAN's rest on an extended curve.", "HSE06": 1.36, "DD-r²SCAN": 1.63, "HISS": 1.62}, {"member": "C_Al–v_Al", "note": "Its own record has further notes. In C_Al–v_Al(+2), C has left its site. In C_Al–v_Al(+1), C has left its site.", "DD-r²SCAN": 1.59, "HISS": 1.58, "r²SCAN": 0.59}, {"member": "C_Al–v_O", "note": "+2 is never the stable charge. Its own record has further notes.", "HSE06": 2.85, "DD-r²SCAN": 3.09, "HISS": 3.12, "r²SCAN": 2.63}, {"member": "C_Al–C_O", "note": "+2 is never the stable charge. +1 is never the stable charge. Its own record has further notes. In C_Al–C_O(+2), C has left its site.", "HSE06": 1.52, "DD-r²SCAN": 1.63, "HISS": 1.63, "r²SCAN": 1.48}, {"member": "C_Al–N_O", "note": "+2 is never the stable charge. +1 is never the stable charge. Its own record has further notes. r²SCAN's rests on an extended curve.", "HSE06": 3.21, "DD-r²SCAN": 3.69, "HISS": 3.73, "r²SCAN": 2.71}, {"member": "C_Al–O_i", "HSE06": 1.43, "DD-r²SCAN": 1.6, "HISS": 1.61, "r²SCAN": 1.23}, {"member": "C_Al–F_O", "note": "Its own record has further notes. In C_Al–F_O(+1), C has left its site.", "HSE06": 2.07, "DD-r²SCAN": 2.22, "HISS": 2.18}, {"member": "C_Al–Mg_Al", "note": "Its own record has further notes. HSE06's, HISS's and r²SCAN's rest on an extended curve.", "HSE06": 1.34, "DD-r²SCAN": 1.66, "HISS": 1.68, "r²SCAN": 0.89}, {"member": "C_Al–Si_Al", "note": "Its own record has further notes. In C_Al–Si_Al(+1), C has left its site.", "HSE06": 2.06, "DD-r²SCAN": 2.21, "HISS": 2.17}, {"member": "C_Al–Zn_Al", "note": "Its own record has further notes. HSE06's, HISS's and r²SCAN's rest on an extended curve.", "HSE06": 1.4, "DD-r²SCAN": 1.66, "HISS": 1.68, "r²SCAN": 0.77}, {"member": "C_Al–Ga_Al", "note": "Its own record has further notes. HISS's and r²SCAN's rest on an extended curve.", "HSE06": 1.33, "DD-r²SCAN": 1.63, "HISS": 1.64, "r²SCAN": 1.0}, {"member": "C_Al–Ge_Al", "note": "Its own record has further notes. In C_Al–Ge_Al(+1), C has left its site.", "DD-r²SCAN": 2.2}, {"member": "C_Al–Y_Al", "HSE06": 1.36, "DD-r²SCAN": 1.61, "HISS": 1.6, "r²SCAN": 0.96}, {"member": "C_Al–Zr_Al", "note": "+1 is never the stable charge.", "DD-r²SCAN": 2.24, "HISS": 2.19, "r²SCAN": 2.0}, {"member": "C_Al–La_Al", "HSE06": 1.36, "DD-r²SCAN": 1.54, "HISS": 1.56, "r²SCAN": 0.96}, {"member": "C_Al–Hf_Al", "note": "+1 is never the stable charge.", "DD-r²SCAN": 2.23, "HISS": 2.19}]}, {"quantity": "the classical barrier to capturing an electron, in eV, where the level is in the gap and the curves give one under 2.5", "methods_and_checks": ["DFT, in supercells of 120 to 224 sites, with the screened hybrid HSE06, r²SCAN with 1/ε∞ of exact exchange (DD-r²SCAN), the middle-range hybrid HISS and plain r²SCAN. Each has its own band edges and its own curves, along the line between the two charges' minima. A small v is a vacancy. These missed their lab check: half of 16 in HSE06 were 0.12 to 2.3 eV where the measured activation energy is under 0.09, so a high one doesn't show that the real capture is slow."], "members": [{"member": "C_Al", "note": "HSE06's is over 2.5."}, {"member": "C_Al–v_Al", "note": "Its own record has further notes. In C_Al–v_Al(+2), C has left its site. In C_Al–v_Al(+1), C has left its site. HSE06's is over 2.5."}, {"member": "C_Al–v_O", "note": "+2 is never the stable charge. Its own record has further notes."}, {"member": "C_Al–C_O", "note": "+2 is never the stable charge. +1 is never the stable charge. Its own record has further notes. In C_Al–C_O(+2), C has left its site. HSE06's is over 2.5."}, {"member": "C_Al–N_O", "note": "+2 is never the stable charge. +1 is never the stable charge. Its own record has further notes. HSE06's is over 2.5. In HSE06 the carrier moves to other atoms on the way to the conduction band, and the curves follow it."}, {"member": "C_Al–O_i", "note": "HSE06's is over 2.5."}, {"member": "C_Al–F_O", "note": "Its own record has further notes. In C_Al–F_O(+1), C has left its site."}, {"member": "C_Al–Mg_Al", "note": "Its own record has further notes. HSE06's is over 2.5. In HSE06 the carrier moves to other atoms on the way to the conduction band, and the curves follow it."}, {"member": "C_Al–Si_Al", "note": "Its own record has further notes. In C_Al–Si_Al(+1), C has left its site."}, {"member": "C_Al–Zn_Al", "note": "Its own record has further notes. HSE06's is over 2.5."}, {"member": "C_Al–Ga_Al", "note": "Its own record has further notes. HSE06's is over 2.5."}, {"member": "C_Al–Ge_Al", "note": "Its own record has further notes. In C_Al–Ge_Al(+1), C has left its site."}, {"member": "C_Al–Y_Al", "note": "HSE06's is over 2.5."}, {"member": "C_Al–Zr_Al", "note": "+1 is never the stable charge."}, {"member": "C_Al–La_Al", "note": "HSE06's is over 2.5."}, {"member": "C_Al–Hf_Al", "note": "+1 is never the stable charge."}]}, {"quantity": "the classical barrier to capturing a hole, in eV, where the level is in the gap and the curves give one under 2.5", "methods_and_checks": ["DFT, in supercells of 120 to 224 sites, with the screened hybrid HSE06, r²SCAN with 1/ε∞ of exact exchange (DD-r²SCAN), the middle-range hybrid HISS and plain r²SCAN. Each has its own band edges and its own curves, along the line between the two charges' minima. A small v is a vacancy. These missed their lab check: half of 16 in HSE06 were 0.12 to 2.3 eV where the measured activation energy is under 0.09, so a high one doesn't show that the real capture is slow."], "members": [{"member": "C_Al", "note": "HSE06's, DD-r²SCAN's and r²SCAN's rest on an extended curve.", "HSE06": 0.09, "DD-r²SCAN": 0.0, "HISS": 0.03}, {"member": "C_Al–v_Al", "note": "Its own record has further notes. In C_Al–v_Al(+2), C has left its site. In C_Al–v_Al(+1), C has left its site. HSE06's and DD-r²SCAN's rest on an extended curve.", "HSE06": 0.04, "DD-r²SCAN": 0.01, "HISS": 0.02}, {"member": "C_Al–v_O", "note": "+2 is never the stable charge. Its own record has further notes.", "HSE06": 0.02, "r²SCAN": 0.02}, {"member": "C_Al–C_O", "note": "+2 is never the stable charge. +1 is never the stable charge. Its own record has further notes. In C_Al–C_O(+2), C has left its site.", "r²SCAN": 0.06}, {"member": "C_Al–N_O", "note": "+2 is never the stable charge. +1 is never the stable charge. Its own record has further notes."}, {"member": "C_Al–O_i", "note": "HSE06's rests on an extended curve.", "HSE06": 0.01, "HISS": 0.06, "r²SCAN": 0.02}, {"member": "C_Al–F_O", "note": "Its own record has further notes. In C_Al–F_O(+1), C has left its site."}, {"member": "C_Al–Mg_Al", "note": "Its own record has further notes. HSE06's and HISS's rest on an extended curve.", "DD-r²SCAN": 0.0, "HISS": 0.05}, {"member": "C_Al–Si_Al", "note": "Its own record has further notes. In C_Al–Si_Al(+1), C has left its site."}, {"member": "C_Al–Zn_Al", "note": "Its own record has further notes. HSE06's and HISS's rest on an extended curve.", "DD-r²SCAN": 0.0, "HISS": 0.05}, {"member": "C_Al–Ga_Al", "note": "Its own record has further notes. HSE06's, DD-r²SCAN's, HISS's and r²SCAN's rest on an extended curve.", "HSE06": 0.08, "DD-r²SCAN": 0.01, "HISS": 0.03}, {"member": "C_Al–Ge_Al", "note": "Its own record has further notes. In C_Al–Ge_Al(+1), C has left its site."}, {"member": "C_Al–Y_Al", "note": "DD-r²SCAN's and HISS's rest on an extended curve.", "HSE06": 0.04, "DD-r²SCAN": 0.0, "HISS": 0.02}, {"member": "C_Al–Zr_Al", "note": "+1 is never the stable charge."}, {"member": "C_Al–La_Al", "HSE06": 0.0, "HISS": 0.02, "r²SCAN": 0.03}, {"member": "C_Al–Hf_Al", "note": "+1 is never the stable charge."}]}]}